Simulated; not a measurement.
{"formula": "CsGeBr2F", "space_group": "Cm", "property": "band gap", "method": {"name": "HSE06, without phonons or spin–orbit coupling, but for the values that name the coupling", "program": "dft", "known_error": "In our tests on 31 oxides and halides of Zn, Cd, Ga, In, Ge, Sn or Sb, HSE06's gap was nearly always narrower than the measured one, by 0.55 eV on average."}, "notes": ["Coordinates of k are in the reciprocal axes of the conventional cell."], "structure": {"cell": {"a": 8.199, "b": 8.002, "c": 4.772, "beta": 88.32}, "sites": [["Cs", "2a", 0, 0, 0], ["Ge", "2a", 0.4723, 0, 0.5136], ["Br", "4b", 0.2559, 0.2417, 0.4996], ["F", "2a", 0.4663, 0, 0.8924]], "relaxed_in": "r²SCAN+rVV10", "starting_structure": "a calculated one, made by putting other elements into a structure from the Materials Project or the Crystallography Open Database and relaxing it with the learned potential PET-OMat"}, "values": {"band_gap_eV": 2.6, "gap_type": "direct", "valence_top_at": "zone-boundary point k = (1, 0, 0.5)", "conduction_bottom_at": "zone-boundary point k = (1, 0, 0.5)", "least_direct_gap_eV": 2.6, "band_gap_with_spin_orbit_eV": 2.55}, "ground_state": {"method": "r²SCAN+rVV10", "program": "dft", "energy_above_hull_meV_per_atom": 63, "band_gap_eV": 2.15, "magnetic_order": "none"}, "notes_on_the_results": {"notes": ["The gap with spin–orbit coupling is HSE06's, less the 0.05 eV that the coupling takes from the gap in r²SCAN on this structure."]}, "run_times": {"this_property": ["HSE06 single point with band energies (5 atoms, 54 k-points, bands at 2 k-points): 11 s on 16 vCPUs (Intel Xeon).", "r²SCAN single point, 2 runs (5 atoms): 10 s (54 k-points) and 24 s (250 k-points) on 4 vCPUs (Intel Xeon).", "r²SCAN single point with band energies, 2 runs (5 atoms, 54 k-points): 14 s (bands at 18 k-points) and 18 s (bands at 121 k-points) on 4 vCPUs (Intel Xeon).", "r²SCAN+SOC single point with band energies (5 atoms, 54 k-points, with a search for the band edges over many further k-points): 34 s on 16 vCPUs (Intel Xeon).", "Together these used 16 vCPU-minutes.", "Of these, the runs added for a study of the band edges with spin–orbit coupling (methods run: r²SCAN, r²SCAN+SOC) used 13 vCPU-minutes.", "A calculation may also rest on runs that weren't added for it."]}}